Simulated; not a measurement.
{"formula": "Zn2Sn2Sb3As", "space_group": "C2", "property": "piezoelectric response", "method": {"name": "r²SCAN+rVV10, from the Berry phases and stresses of strained cells, the Born charges and the vibrations at Γ, at 0 K, with the response to a field in r²SCAN", "program": "dft", "known_error": "In our tests of r²SCAN on three crystals like wurtzite, d₃₃ was 2 to 20% from the measured one, and a soft crystal's coefficients, or those whose electrons' and atoms' parts largely cancel, can be much further off."}, "notes": ["The coefficients are the independent ones of one domain, in Voigt's notation, with x along a and y in the plane of a and b. e is for a held strain, and d for a free crystal.", "The values leave out spin–orbit coupling.", "The remaining notes are on the crystal's structure and ground state.", "With spin–orbit coupling a gap in r²SCAN+rVV10 is usually too narrow, so it needn't be nearer the real one than the gap without."], "caution": "Some of these results are doubtful; see the notes after them.", "structure": {"cell": {"a": 13.814, "b": 6.173, "c": 6.169, "beta": 116.41}, "sites": [["Zn", "4c", 0.1188, 0, 0.8542], ["Sn", "4c", 0.1221, 0.5256, 0.3826], ["Sb", "2a", 0, 0.2395, 0], ["Sb", "4c", 0.2496, 0.2633, 0.7794], ["As", "2b", 0, 0.7847, 0.5]], "relaxed_in": "r²SCAN+rVV10", "starting_structure": "a calculated one from the Open Quantum Materials Database"}, "values": {"largest_longitudinal_e_C_per_m2": null, "largest_longitudinal_d_pC_per_N": null, "largest_shear_d_pC_per_N": null, "size_of_hydrostatic_d_pC_per_N": null, "largest_longitudinal_g_mV_m_per_N": null, "largest_thickness_coupling_k2_percent": null, "largest_shear_thickness_coupling_k2_percent": null, "largest_clamped_film_e31f_C_per_m2": null, "largest_harvesting_figure_GPa": null, "e_C_per_m2": null, "d_pC_per_N": null}, "ground_state": {"method": "r²SCAN+rVV10", "program": "dft", "energy_above_hull_meV_per_atom": 11, "magnetic_order": "none"}, "notes_on_the_results": {"notes": ["The numbers that follow are only as calculated, and are too unsure to count as results. In r²SCAN+rVV10 the least direct gap is only 0.14 eV, which is too small for us to rely on the response to a field.", "Piezoelectric stress coefficients, with x along a and y in the plane of a and b: e₁₄ = 0.07, e₁₆ = −0.10, e₂₁ = −0.12, e₂₂ = −0.02, e₂₃ = 0.04, e₂₅ = 0.07, e₃₄ = 0.05 and e₃₆ = 0.06 C/m². Strain coefficients, for a free crystal, as calculated but too unsure to count: d₁₄ = 1.7, d₁₆ = −2.7, d₂₁ = −1.3, d₂₂ = 0.0, d₂₃ = 0.7, d₂₅ = 2.1, d₃₄ = 1.3 and d₃₆ = 1.6 pC/N.", "Elastic constants, with the atoms free and no field: C₁₁ = 90.8, C₁₂ = 40.1, C₁₃ = 28.9, C₂₂ = 78.6, C₂₃ = 41.1, C₃₃ = 89.8, C₄₄ = 38.0, C₅₅ = 26.1, C₆₆ = 37.6, C₁₅ = −8.4, C₂₅ = −0.1, C₃₅ = 8.7 and C₄₆ = −0.1 GPa.", "The longitudinal e is largest in size along (x, y, z) = (−0.75, 0.59, 0.28), at −0.16 C/m². Of that, −0.69 comes from the electrons with the atoms held, and +0.53 from the atoms' shifts.", "A plate's most nearly longitudinal thickness vibration has a coupling k² of up to 0.1%, with the plate's normal along (x, y, z) = (−0.74, 0.61, 0.28). Along it, the static permittivity with the cell held is 19.9, and the stiffness against stretching is 103 GPa. A shear thickness vibration's k² is up to 0.2%, with the normal along (x, y, z) = (−0.94, 0.00, 0.34). Its motion is along (x, y, z) = (0.00, 1.00, 0.00), with an e of 0.13 C/m² in size and a stiffness at zero field of 37.7 GPa. The static permittivity along that normal is 20.6.", "In a film that its substrate holds in the plane, the transverse coefficient e₃₁,f, which is the charge on its faces for a stretch in the plane, is up to 0.13 C/m² in size, with the film's normal along b. With that normal, e₃₁,f is −0.13 C/m² for a stretch along (x, y, z) = (0.93, 0.00, −0.36), against +0.08 for one across that. Of the −0.13, −0.56 comes from the electrons with the atoms held, and +0.43 from the atoms' shifts, to which the vibration at 195 cm⁻¹ (44% Zn, 44% Sb and 10% Sn, by kinetic energy) gives +0.24. The harvesting figure e₃₁,f²/ε is up to 0.1 GPa, with the normal along b, where the film's relative permittivity is 18.6.", "In size, the largest longitudinal d is 2.0 pC/N, along (x, y, z) = (−0.76, 0.58, 0.29). The largest voltage coefficient g of a plate with electrodes on its faces, which is d over the free crystal's permittivity, both along its normal, is 11.0 mV m/N, along (x, y, z) = (−0.75, 0.59, 0.29). The largest shear coefficient of any cut is 3.3 pC/N in size, with the field along (x, y, z) = (−0.94, 0.00, 0.34), and the shear in a plane that contains the field. The hydrostatic coefficient, which is the polarisation that an equal pressure on all sides gives, is 0.6 pC/N in size. For a field along the polar axis, in whichever sense gives the larger result, the least of the three principal strain coefficients is −1.2 pC/N.", "The electrons' and the atoms' parts largely cancel, so e and the figures that follow from it are rough.", "The remaining notes are on the crystal's structure and ground state.", "In r²SCAN+rVV10, a gap as narrow as this crystal's is often half the real one, or less."]}, "run_times": {"this_property": ["r²SCAN+rVV10 finite-difference Γ-point phonons with their ground state (8 atoms, 180 k-points): 2.6 min on 16 vCPUs (AMD EPYC).", "r²SCAN DFPT permittivity and Born charges with their ground state (8 atoms, 180 k-points, 600-point k-mesh for the density and further k-points of its own for the field's response): 6.0 min on 16 vCPUs (AMD EPYC).", "r²SCAN+rVV10 single point with Berry-phase polarisation, 9 runs (8 atoms, 8×8×8 k-mesh): 95 s to 2.5 min each on 16 vCPUs (AMD EPYC), summing to 17 min.", "Together these used 6.9 vCPU-hours."]}}